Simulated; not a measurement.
{"formula": "YBiPuO2", "space_group": "I4mm", "property": "electric field gradients and quadrupole couplings", "method": {"name": "r²SCAN", "program": "dft", "known_error": "In our tests on 74 crystals, none a known magnet or with a U, 83 quadrupole couplings lay typically 10% from the measured ones, but small ones can be far off, and in four salts with nearly degenerate d orbitals Fe's Mössbauer splittings were mostly 1.6 to 3 times too large."}, "notes": ["The gradients are for atoms at rest. Vzz is the tensor's principal value of largest size. A coupling is the size of eQVzz/h, for the isotope's tabulated quadrupole moment Q (Stone, IAEA, INDC(NDS)-0833, 2021, and for Bi arXiv:2503.19488). The gradients are calculated with harder PAW data than usual, which can change the gradients at elements other than Bi by about a tenth.", "Spin–orbit coupling is left out, which can move the gradients at and beside Bi and Pu. In our tests it moved some heavy elements' by next to nothing, and Bi's in Bi₂Se₃ by over half.", "The remaining notes are on the crystal's structure and ground state.", "A partly filled 5f shell has several states in r²SCAN, and a calculation can end in one that is up to 0.1 eV per atom above the lowest, with another gap and another ranking of the magnetic orders. In our tests, r²SCAN's volumes for metals with moments on plutonium ran from 6% too small to 10% too large.", "The ground state's moments on plutonium are the spins alone, without the orbital moments that spin–orbit coupling brings. The real moments on plutonium, and their order, may be quite different, and in many such metals they vanish.", "DFT can miss strong correlation in the 5f bands of plutonium, so the real states at the Fermi level may be quite different.", "Without a U, r²SCAN can turn an insulating oxide or halide with moments into a metal.", "r²SCAN can give a metal moments that are too large, or that the real one lacks, and can choose the wrong order."], "caution": "Some of these results are doubtful; see the notes after them.", "structure": {"cell": {"a": 3.907, "c": 13.418}, "sites": [["Y", "2a", 0, 0, 0], ["Bi", "2a", 0, 0, 0.336], ["Pu", "2a", 0, 0, 0.6731], ["O", "4b", 0, 0.5, 0.0823]], "relaxed_in": "r²SCAN", "starting_structure": "a calculated one from the Alexandria database"}, "values": {"sites": {"Y": {"Vzz_1e21_V_per_m2": 5.25, "asymmetry": 0.0}, "Bi": {"Vzz_1e21_V_per_m2": -67.5, "asymmetry": 0.02, "Vzz_axis": "along c", "isotope": "209Bi", "quadrupole_coupling_size_MHz": 688, "highest_NQR_line_MHz": 115}, "Pu": {"Vzz_1e21_V_per_m2": null}, "O": {"Vzz_1e21_V_per_m2": -0.58, "asymmetry": 0.69, "isotope": "17O", "quadrupole_coupling_size_MHz": 0.361, "highest_NQR_line_MHz": 0.101}}}, "ground_state": {"method": "r²SCAN", "program": "dft", "energy_above_hull_meV_per_atom": 2, "magnetic_order": "ferromagnetic", "kind_of_order_is_decided_in_this_method": false}, "notes_on_the_results": {"notes": ["In 10²¹ V/m², Vzz comes out as +8.09 (asymmetry 0.52) at Pu. That isn't given as a value, since the f shell may be partly filled, and this calculation can't be relied on for which of its orbitals are filled.", "By Löwdin's projections, Bi's p orbital along the axis of Vzz holds 1.37 electrons, and the two across it 1.14 each on average. These counts move charge from anions to cations, so they compare only between sites with like neighbours, and to about 0.03 electron. In our tests such counts followed large changes of a gradient, but not always those of about 10%.", "At Y and O, a coarser mesh of k-points may change the gradient by up to a quarter, or by 0.04 × 10²¹ V/m² where it is small.", "The gradients are those of the magnetic state, whose order, uneven filling of the orbitals or slight distortion can give a site a gradient or an asymmetry that the structure's symmetry forbids. Where it makes a site's atoms differ, the largest is given. Vzz runs from −0.58 to +0.58 at O. An NQR line leaves out the hyperfine field of that order, which would split it.", "The remaining notes are on the crystal's structure and ground state.", "The magnetic order is undecided, since an order that lay near or below parallel spins in rougher runs has no final run on this structure.", "A distortion to a lower symmetry strains the crystal by up to 0.4% and shifts atoms by up to 0.04 Å, which is averaged out in the structure that is given.", "Spin–orbit coupling takes the ground state's density of states at the Fermi level from 0.53 to 0.40 per eV per atom."]}, "run_times": {"this_property": ["r²SCAN single point with electric field gradients (10 atoms, 2,304 k-points, spin-polarised, 800 eV cutoff): 7.7 min on 32 vCPUs (AMD EPYC).", "r²SCAN single point with electric field gradients (10 atoms, 972 k-points, spin-polarised, 800 eV cutoff): 15 min on 16 vCPUs (Intel Xeon).", "r²SCAN single point (10 atoms, 525 k-points, spin-polarised): 2.6 min on 16 vCPUs (Intel Xeon).", "Together these used 8.9 vCPU-hours."]}}